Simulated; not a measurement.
{"formula": "CaPb2UO6", "space_group": "P2_1/c", "property": "band gap", "method": {"name": "HSE06, without phonons or spin–orbit coupling, but for the values that name the coupling", "program": "dft", "known_error": "In our three tests on gaps that end in an empty f level, HSE06 without spin–orbit coupling lay 0 to 1.1 eV above the measured optical gap."}, "notes": ["The change that spin–orbit coupling makes to the gap is from HSE06 made self-consistent with it.", "Coordinates of k are in the reciprocal axes of the conventional cell."], "structure": {"cell": {"a": 5.872, "b": 6.17, "c": 10.459, "beta": 123.87}, "sites": [["Ca", "2a", 0, 0, 0], ["Pb", "4e", 0.2437, 0.0493, 0.731], ["U", "2d", 0.5, 0, 0.5], ["O", "4e", 0.1674, 0.1692, 0.4771], ["O", "4e", 0.279, 0.727, 0.4518], ["O", "4e", 0.355, 0.0441, 0.2601]], "relaxed_in": "r²SCAN", "starting_structure": "a calculated one from the Materials Project"}, "values": {"band_gap_eV": 3.29, "gap_type": "direct", "valence_top_at": "Γ", "conduction_bottom_at": "Γ", "least_direct_gap_eV": 3.29, "band_gap_with_spin_orbit_eV": 3.03, "gap_type_with_spin_orbit": "indirect", "least_direct_gap_with_spin_orbit_eV": 3.08}, "ground_state": {"method": "r²SCAN", "program": "dft", "energy_above_hull_meV_per_atom": 61, "band_gap_eV": 1.91, "band_gap_with_spin_orbit_eV": 1.69, "magnetic_order": "none"}, "notes_on_the_results": {"notes": ["The conduction bands are as low at a point near k = (0, 0.24, 0), to within 0.01 eV."]}, "run_times": {"this_property": ["HSE06 single point with band energies, 2 runs (20 atoms): 60 s (12 k-points, bands at 3 k-points) and 3.6 min (36 k-points, bands at 8 k-points) on 16 vCPUs (AMD EPYC).", "HSE06+SOC single point with band energies (20 atoms, 12 k-points, bands at 3 k-points): 6.3 min on 32 vCPUs (AMD EPYC).", "Together these used 4.6 vCPU-hours."]}}